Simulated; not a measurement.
{"formula": "CaTiO3", "space_group": "I4/mcm", "property": "Seebeck coefficient against doping and temperature", "of": {"carriers": "holes"}, "method": {"name": "Boltzmann equation at a constant relaxation time, on HSE06's bands with spin–orbit coupling, as our own script fitted them to its levels and r²SCAN's", "program": "The DFT code and BoltzTraP2 26.3.1"}, "notes": ["BoltzTraP2 interpolated the bands from 261 k-points that symmetry leaves distinct, and misses further points near the edges by about 2 meV.", "Each mass is that of one parabolic band with as many holes and the same conductivity or Seebeck coefficient.", "The values without an axis are for grains of all orientations side by side.", "While one sign of carrier conducts, the coefficient depends on how the relaxation time changes with energy, and not on its length. The second set of values has scattering in proportion to the density of states, which in doped crystals missed measurements by more, nearly always falling short, and sometimes had the wrong sign.", "Doping only moves the Fermi level in the static crystal's bands, which is crude at 10²¹ per cm³. Phonon drag and polarons are left out, and whether the crystal can be so doped or so heated isn't calculated.", "The remaining notes are on the crystal's structure and ground state.", "The gap in r²SCAN is typically 20 to 30% too narrow, by our tests."], "caution": "Some of these results are doubtful; see the notes after them.", "structure": {"cell": {"a": 5.362, "c": 7.778}, "sites": [["Ca", "4b", 0, 0.5, 0.25], ["Ti", "4c", 0, 0, 0], ["O", "4a", 0, 0, 0.25], ["O", "8h", 0.1914, 0.6914, 0]], "relaxed_in": "r²SCAN", "starting_structure": "a calculated one from the Materials Project"}, "values": {"net_doping_per_cm3": [1e+18, 1e+19, 1e+20, 1e+21], "seebeck_coefficient_microvolt_per_K": {"300 K": [731, 532, 335, 148], "600 K": [812, 614, 416, 222], "900 K": [856, 658, 460, 264]}, "seebeck_coefficient_with_scattering_by_density_of_states_microvolt_per_K": {"300 K": [698, 500, 303, 125], "600 K": [781, 582, 385, 193], "900 K": [821, 622, 424, 228]}, "seebeck_coefficient_by_axis_microvolt_per_K": {"a": {"300 K": [734, 536, 339, 153], "600 K": [826, 628, 431, 239], "900 K": [875, 677, 479, 283]}, "c": {"300 K": [728, 530, 332, 144], "600 K": [799, 601, 402, 207], "900 K": [837, 638, 440, 243]}}, "conductivity_over_relaxation_time_1e18_per_ohm_m_s": {"300 K": [0.014, 0.14, 1.4, 14], "600 K": [0.013, 0.13, 1.3, 13], "900 K": [0.013, 0.13, 1.3, 12]}, "conductivity_over_relaxation_time_by_axis_1e18_per_ohm_m_s": {"a": {"300 K": [0.0093, 0.093, 0.93, 9.0], "600 K": [0.0094, 0.094, 0.94, 9.5], "900 K": [0.0096, 0.096, 0.96, 9.7]}, "c": {"300 K": [0.024, 0.24, 2.4, 23], "600 K": [0.021, 0.21, 2.1, 20], "900 K": [0.019, 0.19, 1.8, 18]}}, "fermi_level_below_the_valence_band_top_eV": {"300 K": [-0.16, -0.1, -0.04, 0.04], "600 K": [-0.37, -0.25, -0.13, 0.0], "900 K": [-0.6, -0.42, -0.24, -0.05]}, "conductivity_mass_in_electron_masses": {"300 K": [2.0, 2.0, 2.0, 2.1], "600 K": [2.1, 2.1, 2.1, 2.1], "900 K": [2.2, 2.2, 2.2, 2.3]}, "seebeck_mass_in_electron_masses": {"300 K": [6.3, 6.3, 6.3, 6.0], "600 K": [5.9, 5.9, 5.9, 5.8], "900 K": [5.5, 5.5, 5.5, 5.5]}, "highest_power_factor_over_relaxation_time_1e10_W_per_m_K2_s": {"300 K": 30, "600 K": 65, "900 K": 87}, "doping_at_that_power_factor_per_cm3": {"300 K": 9e+20, "600 K": 1e+21, "900 K": 1e+21}, "seebeck_coefficient_at_that_power_factor_microvolt_per_K": {"300 K": 154, "600 K": 222, "900 K": 264}, "gap_of_these_bands_eV": 3.83}, "ground_state": {"method": "r²SCAN", "program": "dft", "energy_above_hull_meV_per_atom": 18, "magnetic_order": "none"}, "notes_on_the_results": {"notes": ["The bands are r²SCAN's, corrected by a fit to HSE06's own levels at 42 k-points. Near the edges the fit misses a point that is left out of it by about 2 meV, on average.", "The bands have a gap of 3.83 eV, against a gap of 2.73 eV in r²SCAN with spin–orbit coupling.", "Within 0.3 eV of their top, the valence bands have maxima at the zone-boundary point k = (0.5, 0.5, 0) (2 valleys), at a point near k = (0, 0, 0.15) (2 valleys, 0.04 eV lower), at Γ (one valley, 0.06 eV lower) and at Γ (one valley, shared by 2 bands, 0.08 eV lower). Here k is in the reciprocal axes of the conventional cell. Valleys with a barrier of under 15 meV between them count as one.", "The highest power factor is sought among the dopings of 10¹⁷ to 10²¹ per cm³ that give the coefficient the carriers' own sign, and leave the Fermi level within 0.5 eV of the gap. At 600 and 900 K it is still rising at one of those limits.", "The remaining notes are on the crystal's structure and ground state.", "The crystal lies 18 meV per atom above another structure of this formula, a measured one (COD 1567488) in space group Pnma."], "on_the_method": {"known_error": "In our only tests with gaps over 1 eV in r²SCAN, on three oxides and TiCoSb, whose gaps reach 2.2 eV, it fell short of all 14 measured coefficients, typically by a third."}}, "run_times": {"this_property": ["r²SCAN+SOC single point with band energies, 3 runs (10 atoms, 75 k-points): from 8 s (bands at 40 k-points) to 16 s (bands at 124 k-points) on 16 vCPUs (AMD EPYC), summing to 37 s.", "r²SCAN+SOC single point with band energies, 2 runs (10 atoms, 75 k-points): 8 s (bands at 12 k-points) and 11 s (bands at 11 k-points) on 4 vCPUs (AMD EPYC).", "Gaussian-process model of a hybrid's correction to the bands, 3 runs: 1 to 2 s each on 4 vCPUs (AMD EPYC), summing to 5 s.", "HSE06+SOC single point with band energies, 2 runs (10 atoms, 75 k-points, light settings): 57 s (bands at 12 k-points) and 61 s (bands at 18 k-points) on 16 vCPUs (AMD EPYC).", "BoltzTraP2, band interpolation and Boltzmann transport (10 atoms, 11 bands, 261 irreducible k-points): 7 s on 4 vCPUs (AMD EPYC).", "BoltzTraP2, band interpolation and search for valleys (10 atoms, 11 bands, 261 irreducible k-points): 4 s on 4 vCPUs (AMD EPYC).", "Together these used 44 vCPU-minutes."]}}